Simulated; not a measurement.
{"material": "Fm-3m VH₂(110) on Pm-3m LuPd(110)", "family": "joints between two conductors", "design": {"substrate": "LuPd", "film": "VH2", "fit": 1}, "method": "One abrupt interface between two stoichiometric slabs in vacuum, at 0 K, with the film strained to the substrate. Each crystal was relaxed beforehand in r²SCAN+rVV10 in VASP. The learned potential PET-MAD ranked its faces and endings, and with D3 chose the arrangement, and but for a ferromagnet set the film's thinning and inner displacements and each slab's far face, which DFT holds as they are. r²SCAN+rVV10 in our DFT code (PAW, 480 eV, dipole correction) relaxed up to 6 Å on each side of the interface, and the same atoms of each slab alone, for up to three pairs of endings. The values are those of the pair with the highest work of separation less what its two cuts cost in the potential.", "check_against_measurements": {"summary": "The works were compared with published values for 30 pairs. The 6 pairs of solid elements, whose values rest on estimated surface energies, were 0.27 J/m² off (root mean square), but the 24 of a metal on a carbide, nitride or boride, mostly measured as liquid drops and then raised by 28% (the median by which the solid metals' calculated surface energies exceed their liquids' measured surface tensions), were 1.3 J/m² too high on average, and their differences hardly beat predicting none (1.15 against 1.26 J/m²). The work functions of 41 faces, nearly all of elements, were 0.31 eV off, and 0.11 eV too low on average. Works between other compounds, and the distance, are unchecked. About a fifth of the library was added after this comparison: most of its magnets, ordered alloys and semimetals, every crystal of over 24 atoms, and those with Pr, Nd or a noble gas.", "properties": {"work of separation": {"bar": "missed, with an error in a change of 1.18 J/m², against a bar of 0.45 and 1.44 for predicting no change", "least_change_taken_as_resolved": "1.45 J/m²"}, "contact potential": {"bar": "missed, with an error in a change of 0.41 eV, against a bar of 0.30 and 0.82 for predicting no change", "least_change_taken_as_resolved": "0.45 eV"}}}, "known_limit": "Where our DFT code holds a lanthanide's 4f shell in the core, it uses pslibrary's PAW files with an added f projector. That projector was set by agreement with VASP, so a repeat in VASP isn't wholly independent.", "warnings": ["The 4f electrons of Lu are held in the core, as for a trivalent atom.", "Nothing tests whether the two crystals would react, or whether this interface could be grown. Other faces, endings or oxygen contents can give very different values."], "substrate": {"formula": "LuPd", "space_group": "Pm-3m", "lattice_lengths_A": [3.395, 3.395, 3.395], "face": "(110)", "cells_in_the_ending": 1, "outer_planes_before_relaxing": "LuPd, LuPd at 2.4 Å", "bare_work_function_eV": 3.53}, "film": {"formula": "VH2", "space_group": "Fm-3m", "lattice_lengths_A": [4.182, 4.182, 4.182], "face": "(110)", "cells_in_the_ending": 1, "outer_planes_before_relaxing": "VH₂, VH₂ at 1.5 Å, VH₂ at 3.0 Å", "bare_work_function_eV": 3.83}, "fit": "4 cells of VH₂(110) on 3 of LuPd(110), with [1-10] along [1-11], in 48.9 Å² and 114 atoms; the film is strained by −0.5% and −0.5% in the plane and +0.3% along its normal", "values": {"work_of_separation_J_per_m2": 2.37, "shortest_distance_across_A": 2.18, "contact_potential_eV": 0.31}, "standard_errors": {}, "definitions": {"work_of_separation_J_per_m2": "The energy to part the interface into two relaxed slabs, with the film still strained.", "shortest_distance_across_A": "The shortest distance between an atom of the substrate and one of the film.", "contact_potential_eV": "The film's work function less the substrate's, on the bare faces that join."}, "search": ["the learned potential PET-MAD, with D3's dispersion, relaxed 32 placings, and has a work of separation of 2.44 J/m² for this one", "LuPd ends, before relaxing and in one cell of its face, in LuPd, LuPd at 2.4 Å", "VH₂ ends, before relaxing and in one cell of its face, in VH₂, VH₂ at 1.5 Å, VH₂ at 3.0 Å"], "other_endings": [], "bonding": "shortest distance across 2.18 Å (H–Lu, the film's atom first); contacts within 1.17 times their covalent radii and 0.7 Å of both atoms' shortest: H–Lu 12.3 per nm² at 2.18–2.37 Å, V–Pd 12.3 per nm² at 2.80–3.08 Å, V–Lu 8.2 per nm² at 2.86–2.97 Å", "structure": {"cell_A": [[3.396, 4.802, 0.0], [-6.791, 4.802, 0.0], [0.0, 0.0, 34.56]], "symbols": "Lu Pd Lu Pd Lu Pd Lu Pd Lu Pd Lu Pd Lu Pd Lu Pd Lu Pd Lu Pd Lu Pd Lu Pd Lu Pd Lu Pd Lu Pd V H H V H H V H H V H H V H H V H H V H H V H H V H H V H H V H H V H H V H H V H H V H H V H H V H H V H H V H H V H H V H H V H H V H H V H H V H H V H H V H H V H H", "substrate_atoms": 30, "positions_from_the_learned_potential_A": [[-3.4, 4.79, 6.9], [-1.7, 7.19, 7.17], [-3.4, 7.2, 9.39], [-1.7, 4.79, 9.24], [-3.4, 4.8, 11.74], [-1.7, 7.2, 11.74], [-3.44, 7.2, 14.12], [-1.69, 4.8, 14.14], [-3.41, 4.52, 16.41], [-1.97, 7.08, 16.43], [-3.4, 9.59, 6.9], [-5.09, 7.19, 7.17], [-0.0, 2.39, 9.39], [-5.09, 4.79, 9.24], [0.0, 0.0, 11.74], [1.7, 2.4, 11.74], [0.04, 2.42, 14.13], [-5.17, 4.77, 14.17], [-6.74, 4.81, 16.83], [1.67, 2.44, 16.43], [-0.0, 4.79, 6.9], [-1.7, 2.39, 7.17], [-0.0, 7.2, 9.39], [1.7, 4.79, 9.24], [0.0, 4.8, 11.74], [-1.7, 2.4, 11.74], [-0.0, 7.2, 14.04], [1.78, 4.85, 14.18], [0.03, 5.08, 16.45], [-1.41, 2.49, 16.43], [-3.49, 5.65, 27.21], [-1.74, 6.32, 27.65], [-0.05, 5.12, 27.66], [-0.74, 5.94, 26.15], [-0.81, 4.17, 25.97], [-2.38, 5.28, 25.98], [-3.3, 5.91, 24.56], [-1.58, 6.51, 24.58], [0.08, 5.33, 24.58], [-0.74, 5.93, 23.11], [-0.74, 4.13, 23.11], [-2.45, 5.33, 23.11], [-3.3, 5.93, 21.64], [-1.58, 6.52, 21.62], [0.1, 5.31, 21.64], [-0.74, 5.89, 20.11], [-0.75, 4.08, 20.13], [-2.43, 5.33, 20.16], [-3.23, 6.12, 18.8], [-1.5, 6.6, 18.61], [-0.0, 5.15, 18.61], [-0.09, 3.25, 27.21], [1.66, 3.91, 27.65], [-3.44, 7.52, 27.66], [-4.14, 8.34, 26.15], [-4.21, 6.57, 25.97], [1.01, 2.88, 25.98], [0.09, 3.51, 24.56], [1.82, 4.11, 24.58], [-3.32, 7.73, 24.58], [-4.14, 8.33, 23.11], [-4.14, 6.53, 23.11], [0.95, 2.93, 23.11], [0.1, 3.52, 21.63], [1.8, 4.11, 21.62], [-3.31, 7.74, 21.61], [-4.15, 8.34, 20.09], [-4.18, 6.55, 20.19], [0.98, 2.91, 20.18], [0.04, 3.25, 18.74], [1.78, 4.05, 18.5], [-3.2, 7.91, 18.6], [-1.79, 8.05, 27.21], [-3.43, 3.91, 27.65], [-1.75, 2.72, 27.66], [-2.44, 3.54, 26.15], [0.89, 6.57, 25.97], [-0.68, 7.68, 25.98], [-1.61, 8.31, 24.56], [-3.28, 4.11, 24.58], [-1.62, 2.93, 24.58], [-2.44, 3.53, 23.11], [-2.44, 1.72, 23.11], [-0.75, 7.73, 23.11], [-1.6, 8.32, 21.65], [-3.29, 4.13, 21.64], [-1.61, 2.93, 21.62], [-2.45, 3.54, 20.12], [0.9, 6.56, 20.26], [-0.71, 7.68, 20.25], [-4.85, 3.64, 18.87], [-3.2, 4.24, 18.6], [-1.69, 2.82, 18.61], [1.6, 5.65, 27.21], [-0.04, 1.51, 27.65], [-5.14, 5.12, 27.66], [-5.83, 5.94, 26.15], [-2.51, 8.97, 25.97], [2.71, 5.28, 25.98], [1.79, 5.91, 24.56], [0.12, 1.71, 24.58], [-5.01, 5.33, 24.58], [-5.84, 5.93, 23.11], [-5.83, 4.13, 23.11], [2.65, 5.33, 23.11], [-1.59, 1.13, 21.66], [0.11, 1.71, 21.61], [-5.0, 5.34, 21.62], [-5.84, 5.92, 20.08], [-5.85, 4.15, 20.2], [2.65, 5.3, 20.22], [1.63, 5.78, 18.89], [-0.02, 1.48, 18.59], [-4.95, 5.36, 18.44]], "relaxed_positions_A": [[-3.4, 4.79, 6.9], [-1.7, 7.19, 7.17], [-3.4, 7.2, 9.39], [-1.7, 4.79, 9.24], [-3.4, 4.8, 11.74], [-1.7, 7.2, 11.74], [-3.44, 7.2, 14.14], [-1.69, 4.8, 14.13], [-3.4, 4.51, 16.44], [-1.94, 7.08, 16.36], [-3.4, 9.59, 6.9], [-5.09, 7.19, 7.17], [-0.0, 2.39, 9.39], [-5.09, 4.79, 9.24], [0.0, 0.0, 11.74], [1.7, 2.4, 11.74], [0.04, 2.41, 14.15], [-5.16, 4.75, 14.18], [-6.78, 4.78, 16.88], [1.7, 2.39, 16.37], [-0.0, 4.79, 6.9], [-1.7, 2.39, 7.17], [-0.0, 7.2, 9.39], [1.7, 4.79, 9.24], [0.0, 4.8, 11.74], [-1.7, 2.4, 11.74], [0.0, 7.2, 14.04], [1.76, 4.85, 14.19], [0.01, 5.12, 16.48], [-1.43, 2.54, 16.37], [-3.52, 5.75, 27.28], [-1.77, 6.42, 27.72], [-0.08, 5.22, 27.72], [-0.77, 6.04, 26.22], [-0.84, 4.27, 26.04], [-2.41, 5.38, 26.04], [-3.33, 6.01, 24.62], [-1.61, 6.61, 24.65], [0.05, 5.43, 24.65], [-0.77, 6.03, 23.17], [-0.77, 4.23, 23.17], [-2.47, 5.43, 23.17], [-3.33, 6.01, 21.69], [-1.62, 6.61, 21.68], [0.05, 5.42, 21.68], [-0.81, 5.98, 20.18], [-0.75, 4.17, 20.14], [-2.52, 5.44, 20.14], [-3.43, 6.2, 18.76], [-1.64, 6.54, 18.61], [0.06, 5.28, 18.65], [-0.12, 3.35, 27.28], [1.63, 4.01, 27.72], [-3.47, 7.62, 27.72], [-4.16, 8.44, 26.22], [-4.23, 6.67, 26.04], [0.98, 2.98, 26.04], [0.06, 3.61, 24.62], [1.79, 4.21, 24.65], [-3.35, 7.83, 24.65], [-4.17, 8.43, 23.17], [-4.17, 6.63, 23.17], [0.92, 3.03, 23.17], [0.06, 3.61, 21.7], [1.78, 4.19, 21.67], [-3.34, 7.82, 21.68], [-4.14, 8.42, 20.17], [-4.23, 6.62, 20.24], [0.97, 3.01, 20.25], [0.16, 3.38, 18.76], [1.83, 4.29, 18.52], [-3.29, 7.99, 18.56], [-1.82, 8.15, 27.28], [-3.46, 4.01, 27.72], [-1.77, 2.82, 27.72], [-2.47, 3.64, 26.22], [0.86, 6.67, 26.04], [-0.71, 7.78, 26.04], [-1.64, 8.41, 24.62], [-3.31, 4.21, 24.65], [-1.65, 3.03, 24.65], [-2.47, 3.63, 23.17], [-2.47, 1.82, 23.17], [-0.78, 7.83, 23.17], [-1.64, 8.42, 21.71], [-3.32, 4.21, 21.68], [-1.65, 3.02, 21.68], [-2.46, 3.64, 20.18], [0.86, 6.64, 20.29], [-0.73, 7.78, 20.29], [-4.97, 3.52, 18.86], [-3.32, 4.32, 18.63], [-1.63, 3.06, 18.59], [1.58, 5.75, 27.28], [-0.07, 1.61, 27.72], [-5.17, 5.22, 27.72], [-5.86, 6.04, 26.22], [-2.54, 9.07, 26.04], [2.68, 5.38, 26.04], [1.76, 6.01, 24.62], [0.09, 1.81, 24.65], [-5.04, 5.43, 24.65], [-5.87, 6.03, 23.17], [-5.86, 4.23, 23.17], [2.62, 5.43, 23.17], [-1.63, 1.2, 21.72], [0.08, 1.8, 21.68], [-5.04, 5.44, 21.67], [-5.91, 6.02, 20.15], [-5.85, 4.23, 20.21], [2.59, 5.4, 20.22], [1.69, 6.09, 18.87], [0.02, 1.59, 18.54], [-5.09, 5.3, 18.47]], "largest_force_eV_per_A": 0.075}, "run_times": ["structure search with the learned potential PET-MAD and D3 (114 atoms): 209 s on 16 vCPUs (AMD EPYC).", "r²SCAN+rVV10 relaxation of a slab in our DFT code, 2 runs (30 to 114 atoms): 114 to 894 s each on 16 vCPUs (AMD EPYC).", "r²SCAN+rVV10 single point of a slab in our DFT code, 2 runs (30 to 114 atoms): 58 to 231 s each on 16 vCPUs (AMD EPYC).", "r²SCAN+rVV10 relaxation of a slab in our DFT code (84 atoms): 100 s on 16 vCPUs (AMD EPYC).", "r²SCAN+rVV10 single point of a slab in our DFT code (84 atoms): 35 s on 16 vCPUs (AMD EPYC)."]}